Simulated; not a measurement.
{"formula": "Y6SbP2S3", "space_group": "C2/m", "property": "Bader charges", "method": {"name": "r²SCAN, with Bader's analysis of the density", "program": "our DFT code", "known_error": "In our tests on over 100 crystals, our DFT code's and VASP's mean charges of an element differed by 0.01 e in the median, and by about 0.3 e at most, in perchlorates, where our DFT code's match a calculation with all the electrons."}, "notes": ["Sites are numbered by element in the order of the structure's list, and are given only where an element's atoms differ by 0.05 e or more.", "A Bader charge is not an oxidation state: in a salt it's usually smaller, and in an alloy it also counts how the atoms share the space.", "Our own script averages the atoms' charges, and gives any maximum of the density on a bond between two like atoms of a non-metal or metalloid to those atoms.", "Electrons between the atoms, as in an electride, count as an atom's unless the density has a maximum there.", "The values leave out spin–orbit coupling."], "values": {"mean_charges_e": {"Y": 1.78, "Sb": -1.76, "P": -2.05, "S": -1.61}, "charges_of_unlike_sites_e": {"S1": -1.65, "S2": -1.59}, "mean_basin_volumes_Å3": {"Y": 15.6, "Sb": 37.2, "P": 30.8, "S": 28.9}}, "structure": {"cell": {"a": 17.557, "b": 4.028, "c": 8.089, "beta": 102.89}, "sites": [["Y", "4i", 0.1699, 0, 0.5784], ["Y", "4i", 0.1734, 0, 0.0986], ["Y", "4i", 0.4959, 0, 0.7306], ["Sb", "2a", 0, 0, 0], ["P", "4i", 0.3322, 0, 0.664], ["S", "2c", 0, 0, 0.5], ["S", "4i", 0.335, 0, 0.1667]], "relaxed_in": "r²SCAN", "starting_structure": "a calculated one from the Alexandria database"}, "ground_state": {"method": "r²SCAN", "program": "our DFT code", "energy_above_hull_meV_per_atom": 46, "magnetic_order": "none"}, "run_times": {"this_property": ["Our DFT code, r²SCAN single point with Bader charges (12 atoms, 288 k-points): 13 s on 16 vCPUs (AMD EPYC)."]}}